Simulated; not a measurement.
{"material": "amorphous SiO₂/largely crystalline HfO₂ with an oxide layer of 50% Lu and 50% Nb, at 3.6×10¹⁴ cations/cm²", "family": "thinner and thicker dipole layers between amorphous silica and largely crystalline hafnia", "design": {"dopant": "Lu", "codopant": "Nb", "share": 50, "cations": 4}, "added_cations_1e14_per_cm2": {"Lu": 1.81, "Nb": 1.81}, "method": "Learned potentials made this structure. NEP89 quenched the two films, and PET-MAD relaxed them, and then, with every mass set to 25 u, melted the middle of the stack at 5000 K, held it at 3200 K for 4.5 ps, cooled it to 1400 K in 9 ps and then to 100 K, and relaxed it. r²SCAN at 500 eV (PAW, Γ point, dipole correction) then relaxed it for up to 12 steps, towards 0.12 eV/Å. Atoms tagged 0 stayed where the potentials put them, and those tagged 2 moved as one body. The undoped stacks' and crystalline oxides' values were calculated beforehand in the DFT code, with the same PAW files. A threshold shift is the vacuum step of a blank, which is the same stack with a layer of HfO₂, less this stack's. The blank's layer has as many cations as this one. What HSE06 adds to the blank is taken from a blank with eight. No cell was tested for whether bonds still join the silica to the hafnia.", "check_against_measurements": "At this dose the method failed its check. With La, Al and Y, mean shifts from the blank were 0.165 V off, where predicting no shift gives 0.166, though the three came out in the measured order. From the stack with no layer, which wasn't the check's zero, they were 0.05 V off. The measured values were interpolated or scaled from other doses, and the other elements and quantities are unchecked at this one. No measured shift was compared for Lu. No measured shift was compared for Nb.", "limits": "There is no silicon channel, gate metal or fixed charge, and the layer was put at the interface by hand. The potentials have no explicit long-range electrostatics. PET-MAD's energies favour large dipoles more than r²SCAN's do, so it probably exaggerates differences between layers. The slab's free faces can set its gap. The melt's height is fixed by an assumed volume for each oxide, which the added thickness mostly repeats.", "note": "This is one small glass. Its step scatters from glass to glass by 0.6 to 1.2 V, depending on the layer, so only the mean of many is a prediction. A state's shares are as the DFT code divides it among the atoms, and another division would give other shares.", "zero_of_the_shifts": "The blank only adds HfO₂ to HfO₂, which should shift nothing, yet its vacuum step lies 0.21 ± 0.05 V from that of the stack with no layer, for an unknown cause. So the zero of these shifts is unsure by about that much, and those from the blank were mostly more negative than the measured ones. This layer's mean shift is negative from the blank and positive from the stack with no layer, so the calculation doesn't show which way it moves a threshold.", "threshold_shift_of_all_cells_V": {"mean": -0.045, "standard_error": 0.076, "cells": 127, "mean_from_the_stack_with_no_layer": 0.175}, "r2SCAN": {"vacuum_step_hafnia_less_silica_eV": -1.657, "slab_gap_eV": 3.333, "highest_filled_state_shares": {"Si": 0.0, "O": 0.9, "Hf": 0.03, "Nb": 0.0, "Lu": 0.06}, "lowest_empty_state_shares": {"Si": 0.01, "O": 0.33, "Hf": 0.06, "Nb": 0.6, "Lu": 0.0}, "threshold_shift_V": 0.323, "largest_force_left_eV_per_angstrom": 0.068, "dopants": {"Lu": {"effective_coordination_number": 5.68, "oxygen_bond_angstrom": 2.21, "share_of_its_oxygens_on_Si": 0.2, "share_of_its_oxygens_on_Hf": 0.9}, "Nb": {"effective_coordination_number": 4.08, "oxygen_bond_angstrom": 1.898, "share_of_its_oxygens_on_Si": 0.44, "share_of_its_oxygens_on_Hf": 0.78}}, "Si_O_Si_bridges": 40, "oxygens_on_one_Si": 16, "O_O_bonds": 0}, "structure_from_the_learned_potentials": {"cell_angstrom": [10.5, 10.5, 28.0], "elements": "Si O O Si Si O O O O Si O O O Si O Si O Si O O O O Si O Si Si Si Si O O Si O O O Si Si Si Si O O O O Si O O O Si O O O O O O O O Si O O O O O O O O O Si O Si O Si O Si O O O Hf O O Hf O Hf Hf Hf O O Hf Hf O Hf O O O Hf O Hf O O O O O Hf Hf O O Hf O Hf O O O O O O Hf Hf O O Hf O O O O O Hf O Hf O O O Hf O Hf O O O Hf Hf O O Hf O O O O Nb O O O O Nb O O Lu Lu O O", "tags": "011110101110101011011100011100110011010010000101001111111101111000100001212211212121211222211211112122212211112111122122121122222212211212112121111111111111", "positions_angstrom": [[6.169, 8.598, 8.632], [0.803, 3.005, 13.19], [9.52, 3.028, 10.07], [9.966, 10.102, 11.114], [6.173, 4.199, 14.783], [3.147, 6.063, 6.872], [1.924, 7.312, 11.568], [7.966, 6.501, 6.129], [5.258, 8.174, 9.891], [7.665, 9.226, 13.088], [3.528, 5.516, 17.774], [3.481, 0.656, 8.292], [5.181, 1.779, 13.068], [1.668, 5.991, 7.562], [6.493, 9.281, 11.876], [1.436, 3.488, 6.263], [3.337, 1.483, 16.757], [1.519, 1.651, 12.675], [7.749, 8.847, 8.823], [9.938, 5.116, 15.511], [5.237, 0.888, 10.355], [0.672, 0.451, 11.884], [9.06, 3.06, 6.609], [9.16, 4.525, 7.253], [2.323, 1.757, 8.48], [8.385, 3.175, 11.264], [4.743, 5.416, 12.399], [1.414, 6.192, 10.544], [2.502, 4.258, 5.25], [5.231, 5.897, 5.472], [8.874, 7.892, 9.562], [8.439, 4.669, 11.837], [0.892, 1.212, 9.001], [1.892, 6.64, 9.042], [5.345, 8.15, 11.489], [9.133, 6.138, 11.764], [6.396, 6.218, 6.616], [2.812, 7.613, 12.9], [6.425, 4.864, 7.553], [9.197, 1.808, 7.642], [9.607, 6.594, 13.222], [5.918, 7.503, 7.472], [6.14, 3.351, 6.976], [2.119, 2.193, 6.927], [5.834, 2.175, 8.046], [3.032, 2.955, 9.312], [3.899, 4.96, 5.9], [4.03, 8.578, 12.325], [10.445, 3.09, 5.668], [4.702, 3.563, 6.227], [10.339, 6.039, 10.701], [2.69, 2.226, 11.701], [1.858, 4.679, 10.88], [7.183, 8.856, 17.077], [5.681, 6.612, 11.859], [2.985, 3.554, 10.812], [4.314, 4.371, 11.224], [9.16, 0.59, 10.087], [7.493, 2.953, 6.094], [3.508, 6.126, 13.203], [8.199, 7.201, 10.902], [10.152, 8.805, 10.099], [8.317, 2.013, 12.454], [9.209, 6.753, 8.46], [0.376, 6.528, 6.642], [5.028, 0.92, 8.71], [9.052, 9.531, 12.308], [9.854, 1.72, 9.125], [5.696, 10.062, 8.21], [9.309, 6.097, 7.012], [1.32, 4.409, 7.623], [2.169, 4.581, 17.58], [7.392, 10.006, 20.932], [5.843, 6.186, 18.578], [2.138, 2.271, 22.698], [5.643, 3.642, 21.222], [2.292, 3.407, 18.76], [2.215, 4.045, 16.053], [3.894, 6.226, 22.325], [5.45, 3.236, 18.968], [2.142, 3.641, 21.225], [4.069, 1.557, 14.958], [9.142, 8.892, 21.225], [5.652, 8.64, 19.111], [5.645, 5.081, 22.749], [8.199, 1.592, 14.713], [9.259, 4.761, 17.511], [7.391, 7.48, 20.741], [0.394, 6.228, 22.325], [0.389, 7.48, 20.741], [9.142, 7.522, 22.698], [6.026, 5.493, 15.717], [4.028, 7.42, 18.64], [5.644, 10.331, 22.748], [0.496, 3.499, 15.128], [5.204, 0.044, 15.436], [7.653, 1.104, 16.636], [9.113, 3.374, 19.145], [2.139, 7.521, 22.7], [2.022, 8.313, 14.087], [2.141, 8.892, 21.226], [7.394, 6.227, 22.324], [3.887, 7.48, 20.742], [9.052, 0.871, 18.835], [0.392, 0.978, 22.323], [0.392, 10.005, 20.935], [0.388, 1.698, 18.583], [6.877, 2.767, 10.75], [0.149, 8.009, 16.682], [9.468, 9.379, 15.036], [0.388, 2.229, 20.739], [5.574, 0.742, 18.4], [7.594, 3.454, 14.697], [9.184, 7.28, 15.079], [7.529, 7.371, 18.567], [9.142, 10.33, 22.748], [3.886, 2.229, 20.739], [7.481, 2.142, 18.547], [0.394, 4.756, 20.935], [2.143, 10.33, 22.749], [0.004, 3.082, 17.105], [5.64, 2.272, 22.694], [2.166, 8.13, 19.026], [5.491, 4.631, 17.43], [2.145, 5.079, 22.75], [3.893, 0.978, 22.323], [9.139, 2.272, 22.694], [3.892, 4.756, 20.935], [5.64, 7.522, 22.696], [9.142, 3.643, 21.223], [7.527, 7.982, 14.058], [7.393, 0.979, 22.321], [3.892, 10.005, 20.935], [0.566, 0.276, 17.144], [9.137, 6.123, 19.02], [5.642, 8.893, 21.224], [3.706, 1.73, 18.694], [7.388, 2.232, 20.738], [2.126, 0.805, 19.215], [0.322, 7.394, 18.579], [9.143, 5.081, 22.748], [9.172, 8.661, 19.013], [7.393, 4.758, 20.933], [8.258, 6.561, 16.773], [6.374, 1.251, 11.848], [7.406, 3.852, 17.404], [7.188, 0.196, 13.637], [5.636, 4.472, 13.32], [4.14, 8.652, 17.06], [5.595, 9.821, 17.126], [2.275, 0.988, 14.023], [10.086, 1.64, 14.957], [9.129, 9.953, 17.19], [1.026, 9.812, 15.248], [0.892, 5.512, 17.959], [5.134, 3.18, 15.626]]}, "structure_after_r2SCAN": {"cell_angstrom": [10.5, 10.5, 28.0], "elements": "Si O O Si Si O O O O Si O O O Si O Si O Si O O O O Si O Si Si Si Si O O Si O O O Si Si Si Si O O O O Si O O O Si O O O O O O O O Si O O O O O O O O O Si O Si O Si O Si O O O Hf O O Hf O Hf Hf Hf O O Hf Hf O Hf O O O Hf O Hf O O O O O Hf Hf O O Hf O Hf O O O O O O Hf Hf O O Hf O O O O O Hf O Hf O O O Hf O Hf O O O Hf Hf O O Hf O O O O Nb O O O O Nb O O Lu Lu O O", "tags": "011110101110101011011100011100110011010010000101001111111101111000100001212211212121211222211211112122212211112111122122121122222212211212112121111111111111", "positions_angstrom": [[6.169, 8.598, 8.632], [0.814, 2.974, 13.015], [9.54, 3.024, 10.062], [9.991, 10.071, 11.052], [6.19, 4.007, 14.686], [3.147, 6.063, 6.872], [1.943, 7.292, 11.561], [7.966, 6.501, 6.129], [5.252, 8.148, 9.875], [7.718, 9.138, 13.033], [3.528, 5.257, 17.682], [3.481, 0.656, 8.292], [5.229, 1.705, 13.006], [1.668, 5.991, 7.562], [6.556, 9.221, 11.808], [1.436, 3.488, 6.263], [3.343, 1.256, 16.608], [1.568, 1.634, 12.526], [7.749, 8.847, 8.823], [9.942, 4.956, 15.376], [5.246, 0.866, 10.344], [0.721, 0.403, 11.795], [9.06, 3.06, 6.609], [9.16, 4.525, 7.253], [2.323, 1.757, 8.48], [8.404, 3.153, 11.252], [4.786, 5.388, 12.365], [1.429, 6.176, 10.536], [2.502, 4.258, 5.25], [5.231, 5.897, 5.472], [8.875, 7.889, 9.546], [8.442, 4.646, 11.829], [0.892, 1.212, 9.001], [1.892, 6.64, 9.042], [5.384, 8.11, 11.467], [9.158, 6.103, 11.726], [6.396, 6.218, 6.616], [2.852, 7.593, 12.876], [6.425, 4.864, 7.553], [9.197, 1.808, 7.642], [9.67, 6.553, 13.172], [5.918, 7.503, 7.472], [6.14, 3.351, 6.976], [2.119, 2.193, 6.927], [5.834, 2.175, 8.046], [3.056, 2.994, 9.236], [3.899, 4.96, 5.9], [4.076, 8.551, 12.305], [10.445, 3.09, 5.668], [4.702, 3.563, 6.227], [10.355, 6.005, 10.663], [2.75, 2.204, 11.58], [1.88, 4.667, 10.872], [7.2, 8.61, 16.941], [5.735, 6.58, 11.842], [3.027, 3.572, 10.741], [4.348, 4.392, 11.152], [9.157, 0.572, 10.064], [7.493, 2.953, 6.094], [3.56, 6.109, 13.177], [8.228, 7.186, 10.889], [10.176, 8.789, 10.038], [8.366, 1.951, 12.399], [9.209, 6.753, 8.46], [0.376, 6.528, 6.642], [5.028, 0.92, 8.71], [9.104, 9.492, 12.261], [9.854, 1.72, 9.125], [5.696, 10.062, 8.21], [9.309, 6.097, 7.012], [1.32, 4.409, 7.623], [2.173, 4.345, 17.453], [7.391, 9.718, 20.791], [5.839, 5.92, 18.484], [2.137, 1.982, 22.557], [5.641, 3.354, 21.082], [2.267, 3.142, 18.6], [2.238, 3.845, 15.915], [3.893, 5.938, 22.184], [5.447, 2.941, 18.839], [2.141, 3.352, 21.084], [4.131, 1.347, 14.833], [9.14, 8.604, 21.084], [5.641, 8.373, 18.968], [5.643, 4.792, 22.608], [8.298, 1.411, 14.63], [9.237, 4.527, 17.354], [7.389, 7.192, 20.6], [0.393, 5.939, 22.184], [0.388, 7.191, 20.6], [9.14, 7.234, 22.557], [6.007, 5.275, 15.65], [4.021, 7.15, 18.5], [5.642, 10.042, 22.607], [0.531, 3.378, 14.974], [5.235, -0.199, 15.302], [7.739, 0.919, 16.527], [9.157, 3.109, 18.991], [2.138, 7.232, 22.559], [2.047, 8.329, 14.035], [2.14, 8.603, 21.086], [7.392, 5.939, 22.183], [3.885, 7.191, 20.601], [9.077, 0.62, 18.745], [0.391, 0.69, 22.182], [0.391, 9.717, 20.794], [0.383, 1.496, 18.429], [6.907, 2.741, 10.724], [-0.037, 7.761, 16.597], [9.398, 9.3, 14.936], [0.387, 1.941, 20.598], [5.571, 0.45, 18.234], [7.614, 3.258, 14.625], [9.139, 7.123, 15.024], [7.512, 7.107, 18.432], [9.141, 10.042, 22.608], [3.884, 1.941, 20.598], [7.495, 1.877, 18.411], [0.392, 4.468, 20.794], [2.141, 10.041, 22.608], [-0.033, 2.851, 16.894], [5.638, 1.984, 22.553], [2.162, 7.869, 18.886], [5.491, 4.373, 17.337], [2.144, 4.791, 22.609], [3.891, 0.69, 22.182], [9.138, 1.984, 22.553], [3.891, 4.467, 20.794], [5.638, 7.233, 22.556], [9.141, 3.355, 21.082], [7.52, 7.865, 13.957], [7.392, 0.69, 22.18], [3.89, 9.717, 20.794], [0.546, 0.091, 16.979], [9.132, 5.863, 18.874], [5.64, 8.605, 21.083], [3.706, 1.444, 18.549], [7.386, 1.943, 20.597], [2.11, 0.556, 19.059], [0.314, 7.132, 18.452], [9.142, 4.792, 22.608], [9.159, 8.394, 18.911], [7.392, 4.47, 20.792], [8.175, 6.274, 16.647], [6.432, 1.192, 11.789], [7.399, 3.604, 17.318], [7.216, 0.107, 13.568], [5.667, 4.381, 13.24], [4.15, 8.335, 16.895], [5.577, 9.522, 16.97], [2.33, 0.967, 13.854], [10.22, 1.442, 14.713], [9.136, 9.7, 17.117], [0.932, 9.935, 14.973], [0.893, 5.265, 17.825], [5.157, 2.966, 15.505]]}, "run_times": ["melt and quench of 2 cells with the learned potential PET-MAD, 64 runs (156 atoms): 2,317 to 8,830 s each on 4 vCPUs (AMD EPYC, Intel Xeon).", "r²SCAN relaxation, 128 runs (156 atoms): 82 to 700 s each on 16 vCPUs (AMD EPYC, Intel Xeon).", "HSE06 single point, 4 runs (156 atoms): 394 to 645 s each on 16 vCPUs (AMD EPYC, Intel Xeon)."]}